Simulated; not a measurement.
{"formula": "KTlOs2O8", "space_group": "C2/m", "property": "Bader charges", "method": {"name": "r²SCAN, with Bader's analysis of the density", "program": "our DFT code", "known_error": "In our tests on over 100 crystals, our DFT code's and VASP's mean charges of an element differed by 0.01 e in the median, and by about 0.3 e at most, in perchlorates, where our DFT code's match a calculation with all the electrons."}, "notes": ["Sites are numbered by element in the order of the structure's list, and are given only where an element's atoms differ by 0.05 e or more.", "A Bader charge is not an oxidation state: in a salt it's usually smaller, and in an alloy it also counts how the atoms share the space.", "Our own script averages the atoms' charges, and gives any maximum of the density on a bond between two like atoms of a non-metal or metalloid to those atoms.", "The values leave out spin–orbit coupling.", "The remaining notes are on the crystal's structure and ground state.", "r²SCAN can choose the wrong magnetic order, or give one to a crystal that really has none."], "caution": "The crystal's structure or ground state is in some doubt; see the notes after the results.", "values": {"mean_charges_e": {"K": 0.9, "Tl": 0.9, "Os": 2.58, "O": -0.87}, "charges_of_unlike_sites_e": {"O1": -0.88, "O2": -0.83, "O3": -0.88}, "mean_basin_volumes_Å3": {"K": 20.0, "Tl": 31.4, "Os": 13.7, "O": 18.9}}, "structure": {"cell": {"a": 10.564, "b": 6.218, "c": 8.141, "beta": 90.04}, "sites": [["K", "2a", 0, 0, 0], ["Tl", "2c", 0, 0, 0.5], ["Os", "4i", 0.3378, 0, 0.1784], ["O", "4i", 0.1823, 0, 0.2505], ["O", "4i", 0.3557, 0, 0.9666], ["O", "8j", 0.096, 0.2589, 0.754]], "relaxed_in": "r²SCAN", "starting_structure": "a calculated one from the Alexandria database"}, "ground_state": {"method": "r²SCAN", "program": "our DFT code", "energy_above_hull_meV_per_atom": 80, "magnetic_order": "antiferromagnetic"}, "notes_on_the_results": {"notes": ["The basins leave out 14% of the cell, where the density is under 0.001 electrons per bohr³.", "The remaining notes are on the crystal's structure and ground state.", "The crystal's relaxation began in space group P-3m1 with 12 atoms in the primitive cell, and didn't keep that symmetry.", "Against the structure on which the magnetic orders were first compared, the lowest one's relaxation strains the crystal by up to 2.2% and shifts atoms by up to 0.24 Å.", "Where a spin is spread over several atoms, as here, the gap in r²SCAN was typically about half of HSE06's in our tests."]}, "run_times": {"this_property": ["Our DFT code, r²SCAN single point with Bader charges (24 atoms, 72 k-points, spin-polarised): 94 s on 16 vCPUs (Intel Xeon)."]}}